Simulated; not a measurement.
{"formula": "ZnMn3O10", "space_group": "P1", "property": "magnetic ground state among collinear orders", "method": {"name": "r²SCAN+U+rVV10 (U = 1.7 eV on Mn)", "program": "dft", "known_error": "On oxides and halides with a U in our tests, it told rightly whether a magnet has a net moment or is an antiferromagnet in 158 of 184, missed measured ordered moments by 0.3 μB on average, and gave an order to 10 of 11 that really have none. Its competing phases and elements may have used any of our builds. Put on one zero, their energies agreed within 0.13 meV per atom in nine of ten, but about one magnetic run in fifty ended in another state."}, "notes": ["The moments are spins alone, and a site's is that within a sphere whose radius is about 0.4 of its atom's shortest bond.", "A label such as Mn4 counts that element's sites, in the structure's order.", "In our tests on oxides, the gap in r²SCAN with a U missed measured ones by 0.5 eV on average, and was about as often too wide as too narrow."], "caution": "Some of these results are doubtful; see the notes after them.", "values": {"magnetic_order": "ferrimagnetic", "kind_of_order_is_decided_in_this_method": false, "net_moment_μB_per_formula_unit": 8.0, "magnetisation_T": 0.53, "site_moments_μB": {"Mn4": 2.65, "Mn3": 2.65, "Mn1": 2.65, "Mn6": 2.65, "Mn2": 2.65, "Mn5": 2.65, "O13": -0.05, "O7": -0.05, "O18": -0.04, "O3": -0.04, "O10": -0.04, "O11": -0.04, "O12": -0.04, "O8": -0.04, "O2": -0.58, "O19": -0.53, "O16": 0.57, "O15": 0.54, "O5": -0.5, "O9": -0.61}, "list_of_orders": [{"order": "parallel spins on Mn4, Mn3, Mn1, Mn6, Mn2 and Mn5 with O2, O19, O5 and O9 opposed", "energy_meV_per_magnetic_atom": 0}, {"order": "spins opposed in none of the Mn2–Mn3 pairs at 2.85 Å, none of the Mn4–Mn5 pairs at 2.85 Å, none of the Mn2–Mn6 pairs at 2.85 Å and all of the Mn3–Mn5 pairs at 7.28 Å", "energy_meV_per_magnetic_atom": 0.7}, {"order": "parallel spins on Mn4, Mn3, Mn1, Mn6, Mn2 and Mn5 with O16 and O15 opposed, with other directions of the spins on O (a net 10.0 μB per formula unit)", "energy_meV_per_magnetic_atom": 1.2}, {"order": "spins opposed in all of the Mn2–Mn3 pairs at 2.85 Å, none of the Mn4–Mn5 pairs at 2.85 Å, all of the Mn2–Mn6 pairs at 2.85 Å and none of the Mn3–Mn5 pairs at 7.28 Å", "energy_meV_per_magnetic_atom": 11.4}]}, "structure": {"cell": {"a": 7.561, "b": 7.563, "c": 7.864, "alpha": 66.36, "beta": 84, "gamma": 60.14}, "sites": [["Zn", "1a", 0, 0, 0], ["Zn", "1a", 0.0608, 0.7877, 0.4362], ["Mn", "1a", 0.1732, 0.1779, 0.2187], ["Mn", "1a", 0.3161, 0.4654, 0.218], ["Mn", "1a", 0.4585, 0.7504, 0.2181], ["Mn", "1a", 0.6027, 0.0358, 0.2186], ["Mn", "1a", 0.7449, 0.3222, 0.2169], ["Mn", "1a", 0.8882, 0.6086, 0.2175], ["O", "1a", 0.0656, 0.7022, 0.0722], ["O", "1a", 0.0755, 0.3953, 0.7188], ["O", "1a", 0.1438, 0.3548, 0.3521], ["O", "1a", 0.2205, 0.0148, 0.0738], ["O", "1a", 0.2599, 0.6789, 0.7092], ["O", "1a", 0.3125, 0.6125, 0.3637], ["O", "1a", 0.3465, 0.2893, 0.0866], ["O", "1a", 0.4262, 0.9237, 0.3532], ["O", "1a", 0.4422, 0.5517, 0.7281], ["O", "1a", 0.4865, 0.5808, 0.083], ["O", "1a", 0.574, 0.2075, 0.3518], ["O", "1a", 0.6349, 0.8626, 0.084], ["O", "1a", 0.7151, 0.4965, 0.3494], ["O", "1a", 0.7482, 0.1735, 0.0719], ["O", "1a", 0.8025, 0.0525, 0.7255], ["O", "1a", 0.8138, 0.895, 0.7103], ["O", "1a", 0.8419, 0.7702, 0.3636], ["O", "1a", 0.9176, 0.4325, 0.0829], ["O", "1a", 0.9638, 0.3237, 0.7213], ["O", "1a", 0.9953, 0.0859, 0.3631]], "relaxed_in": "r²SCAN+U+rVV10 (U = 1.7 eV on Mn)", "starting_structure": "a calculated one from the Alexandria database"}, "ground_state": {"method": "r²SCAN+U+rVV10", "program": "dft", "energy_above_hull_meV_per_atom": 76}, "notes_on_the_results": {"notes": ["By their coarse meshes of k-points, the list's energies can be several meV off.", "The crystal's relaxation moved far from the starting structure.", "The crystal's relaxation began in space group R-3 with 28 atoms in the primitive cell, and didn't keep that symmetry.", "The crystal holds O₂ or O₃ units that are hardly reduced. They gain from oxygen's fitted energy without having reacted, so it looks more stable than it is.", "The magnetic order is undecided, since the lowest states are too close to rank with confidence. One of them has opposed spins and no net moment, and the values are for another.", "This is the lowest state found from 84 collinear starts. The list's distances and energies, per Mn, are from rougher runs with fewer k-points, on one structure close to the final one. In the rougher runs, an opposed order at +0.7 meV per Mn has a gap in r²SCAN+U+rVV10 that is 0.08 eV wider than parallel spins'. Spins are opposed in some of the contacts between its O₂ radicals and their nearest Mn atoms, at 3.59 to 3.74 Å. In the list, each spin on O was started as it lies to its nearest metal spin in this state, unless it has other directions. Spins are parallel on the metal atoms, but some on O are opposed to them, so it's in effect a ferrimagnet. The list leaves out further states."]}}